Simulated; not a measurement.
{"formula": "Bi2Fe4O9", "space_group": "Pbam", "property": "the band gap as a Kohn–Sham gap plus an explicit derivative discontinuity", "method": {"name": "the GLLB-SC potential, starting from the crystal as relaxed in r²SCAN+U (U = 2.5 eV on Fe)", "program": "GPAW 26.7.0", "run_in": "GLLB-SC", "in_general": "Kuisma and colleagues' potential (2010) models exact exchange, and jumps when an electron is added. It runs self-consistently on the ground state's structure, in any antiferromagnetic order, without spin–orbit coupling. Against measured gaps (Tran and Blaha's list, 2017), at measured cells, ours err by 0.35 eV without bias for 29 common s–p semiconductors. They average 0.8 eV too high for 19 wide-gap insulators, and 0.9 too low for four copper(I) compounds. GPAW gives the levels and the discontinuity, and our own scripts find the band edges. Any check in JDFTx uses pseudopotentials from an atomic solver of our own, since it can't read GPAW's files.", "caveats": ["GLLB-SC is erratic for antiferromagnets. In our tests Fe₂O₃'s gap lay 2.8 eV over the measured one, and those of MnO, Cr₂O₃, CoO and NiO 0.3 to 1.3 under."]}, "notes": ["GLLB-SC is erratic for antiferromagnets. In our tests Fe₂O₃'s gap lay 2.8 eV over the measured one, and those of MnO, Cr₂O₃, CoO and NiO 0.3 to 1.3 under. Where a second program found a gap too, that differed from GPAW's by up to 0.9 eV."], "structure": {"cell": {"a": 8.036, "b": 8.462, "c": 6.036}, "sites": [["Bi", "4g", 0.1796, 0.3245, 0], ["Fe", "4e", 0, 0, 0.2592], ["Fe", "4h", 0.1474, 0.6638, 0.5], ["O", "2d", 0, 0.5, 0.5], ["O", "4g", 0.1503, 0.0692, 0], ["O", "4h", 0.134, 0.0931, 0.5], ["O", "8i", 0.1304, 0.7938, 0.2415]], "relaxed_in": "r²SCAN+U (U = 2.5 eV on Fe)", "starting_structure": "a measured one from the Crystallography Open Database"}, "values": {"band_gap_in_GLLB-SC_in_eV": 5.05, "excess_of_the_least_direct_gap_over_the_band_gap_in_GLLB-SC_in_eV": 0.02}, "notes_on_the_results": {"notes": ["Band gap in GLLB-SC, by GPAW, on the structure and in the magnetic order that r²SCAN+U gave: 5.05 eV, indirect. The least direct gap is 5.07 eV. That is in the zone of the magnetic cell, which is twice as large as the crystal's primitive cell and folds its bands.", "The Kohn–Sham levels lie 3.87 eV apart, and the derivative discontinuity raises the empty ones by 1.18 eV.", "Band gap in r²SCAN+U itself, by our DFT code in the ground state: 2.60 eV, indirect.", "Moments within atomic spheres in GLLB-SC: Fe 4.46 μB (r²SCAN+U has 3.68 to 3.95), O 0.03 μB (r²SCAN+U has 0.00 to 0.18)."]}, "run_times": {"this_calculation": ["GPAW, GLLB-SC ground state and band-edge search (60 atoms, 16 k-points, spin-polarised): 7.4 h on 32 vCPUs (AMD EPYC)."]}}